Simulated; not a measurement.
{"formula": "TaB2", "space_group": "P6/mmm", "property": "core-level shift in X-ray photoemission", "of": {"line": "Ta 4f", "reference": "tantalum, in space group 229"}, "method": {"name": "r²SCAN without spin–orbit coupling, with a core electron lifted to the Fermi level on one atom in a supercell of 81 atoms, and the valence electrons relaxed (ΔSCF). Our own script subtracts the reference crystal's result", "program": "VASP 6.6.1", "known_error": "In our tests on 43 lines of metals it missed the measured shifts by 0.3 eV on average, and Pd's and Pt's in intermetallics were about 0.6 too high."}, "notes": ["A positive shift is a higher binding energy than the reference's. The initial-state part is from the level's depth in the ground state, and the screening part is positive where the hole is screened less well than in the reference. Satellites, vibrations and surfaces are left out.", "The level's depth is from the crystal's own cell, and the screening part from two runs of the supercell with the same settings, with the hole and without. There the hole's atom is a species of its own, and the others may have softer PAW files.", "The reference was calculated at its measured structure."], "structure": {"cell": {"a": 3.09, "c": 3.306}, "sites": [["Ta", "1a", 0, 0, 0], ["B", "2d", "1/3", "2/3", 0.5]], "relaxed_in": "r²SCAN", "starting_structure": "a measured one from the Crystallography Open Database"}, "values": {"binding_energy_from_the_fermi_level_eV": 23.58, "binding_energy_shift_eV": 1.98, "initial_state_part_eV": 1.91, "screening_part_eV": 0.07, "counted_from": "the Fermi level", "reference_counted_from": "the Fermi level"}, "ground_state": {"method": "r²SCAN", "program": "our DFT code", "energy_above_hull_meV_per_atom": 65, "magnetic_order": "none"}, "run_times": {"this_property": ["VASP, r²SCAN ground state with its core levels, 2 runs: 19 s (1 atom, 23×23×23 k-mesh) and 75 s (3 atoms, 8,820 k-points) on 16 vCPUs (AMD EPYC).", "VASP, r²SCAN ΔSCF core-level binding energy from a ground state and a core-hole run, 2 runs (4×4×4 k-mesh): 5.0 min (27 atoms) and 13 min (81 atoms) on 16 vCPUs.", "Together these used 5.2 vCPU-hours.", "Its runs, timed or not, include those on its reference."]}}